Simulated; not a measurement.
{"formula": "MgP4", "space_group": "P2_1/c", "property": "point defect", "of": {"defect": "Mg vacancy"}, "method": {"name": "HSE06 supercell at one k-point, with the atoms held where r²SCAN left them after a search in PBEsol, and corrected for its size", "program": "VASP 6.6.1, with our DFT code for the band gap and the permittivities, and pydefect 0.10.1 for the correction"}, "notes": ["Charges from +2 to −2 were calculated, in a supercell of 50 atoms whose images lie 9.8 Å apart. There, at one mean-value k-point, away from Γ, VASP relaxed eleven defect structures with PBEsol, and then, with r²SCAN, the best at each charge that the defect held. A relaxation stops, often at its first step in the second functional, once it is predicted to gain under 4 meV more in the first or 8 meV in the second, and that gain is counted. One that runs out of steps may have up to 50 meV left. The size correction (after Kumagai and Oba) uses a static permittivity of 10.6 to 13.1 by axis."], "caution": "Some of these results are doubtful; see the notes after them.", "values": {"host_band_gap_eV": 1.2, "stable_charges": [0, -1, -2], "further_charges_may_be_stable": true, "transition_levels": [{"charges": "0/-1", "above_valence_band_eV": null, "below_conduction_band_eV": null}, {"charges": "-1/-2", "above_valence_band_eV": null, "below_conduction_band_eV": null}]}, "structure": {"cell": {"a": 5.176, "b": 5.104, "c": 7.56, "beta": 98.76}, "sites": [["Mg", "2a", 0, 0, 0], ["P", "4e", 0.2536, 0.206, 0.7536], ["P", "4e", 0.3975, 0.6086, 0.0994]], "relaxed_in": "r²SCAN", "starting_structure": "a measured one from the Crystallography Open Database"}, "ground_state": {"method": "r²SCAN", "program": "our DFT code", "energy_above_hull_meV_per_atom": 0, "magnetic_order": "none"}, "notes_on_the_results": {"notes": ["VASP then ran HSE06 on two of the defect's structures and on the perfect cell, with the atoms held. Those are the states that were stable in r²SCAN or might become so, and the hybrid hasn't tested any other charge. The valence-band top is the perfect cell's highest level, moved by r²SCAN's step from its k-point to the true top, and the gap of 1.2 eV is HSE06's by our DFT code.", "A carrier is widely spread in the hybrid. In so small a cell its exchange with itself and the size correction then make its level too deep, so that isn't settled. In our tests such acceptors came out 0.15 to 0.35 eV deeper than measured.", "As the Fermi level rises through the gap, the defect's charge goes from 0 to −1, then −2. (0/−1) isn't settled: at a charge of 0, a further hole may well be held like the one before it, but this method can't show by how much. (−1/−2) isn't settled, and came out 0.70 eV above the valence-band top and 0.51 eV below the conduction-band bottom. It isn't known whether the defect can turn positive.", "Counting from the valence-band top, the study from r²SCAN's energies, in the same gap, has (0/−1) shallow, about 0.04 eV from the valence-band top by a hydrogen-like model; (−1/−2) shallow, about 0.16 eV from the valence-band top by a hydrogen-like model.", "At a charge of −1, with one unpaired electron and 50% of the atoms' spin on four P, its 6 nearest P (at first 2.62 to 2.88 Å away) move about 0.1 Å inwards. At a charge of −2, its 6 nearest P (at first 2.62 to 2.88 Å away) move about 0.05 Å inwards.", "At a charge of −1 a carrier has a wide orbital, which in so small a cell gains up to 0.13 eV too much by exchange with itself, so it may be bound that much less.", "The study in r²SCAN has these doubts, which the hybrid hasn't tested. Two or more of the vacancy's holes can bond the anions around it in many ways, and the search began from few of those. In our tests on cations' vacancies a wider one lowered some states by over 1 eV, and changed the stable charges of 25 of 38, mostly by adding a positive one low in the gap. So at the charges that hold that many holes the energy may be too high, and a stable charge or a level may be missing or wrong.", "The remaining notes are on the crystal's structure and ground state.", "At its size, the gap in r²SCAN is typically 20 to 40% too narrow, by our tests, and can be under half the real one."], "on_the_method": {"known_error": "This sort of defect wasn't checked systematically, but donors' levels deeper than 0.1 eV were 0.3 eV from measured ones on average, and anion vacancies' 0.5 eV."}}, "run_times": {"this_property": ["Our DFT code, r²SCAN single point (10 atoms, 48 k-points): 5 s on 4 vCPUs (Intel Xeon 6975P-C).", "Our DFT code, HSE06 single point with band energies (10 atoms, 90 k-points, bands at 1 k-point): 37 s on 16 vCPUs (Intel Xeon).", "Our DFT code, r²SCAN single point with band energies (10 atoms, 96 k-points, bands at 4 k-points): 9 s on 4 vCPUs (Intel Xeon).", "Our DFT code, r²SCAN DFPT Γ-point phonons, permittivity and Born charges with their ground state (10 atoms, 120 k-points, further k-points of its own for the field's response): 48 s on 16 vCPUs (AMD EPYC).", "pydefect, finite-size charge corrections, 11 runs: 1 to 2 s each on 4 vCPUs (AMD EPYC), summing to 21 s.", "Its runs, timed or not, include those on the perfect crystal, and the semilocal search for the defect's structures."]}}